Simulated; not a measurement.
{"material": "amorphous SiO₂/largely crystalline HfO₂ with an oxide layer of 50% Al and 50% Y", "family": "dipole layers between amorphous silica and largely crystalline hafnia", "design": {"dopant": "Y", "codopant": "Al", "share": 50}, "added_cations_1e14_per_cm2": {"Al": 3.63, "Y": 3.63}, "method": "Learned potentials made this structure. NEP89 quenched the two films, and PET-MAD relaxed them, and then, with every mass set to 25 u, melted the middle of the stack at 5000 K, held it at 3200 K for 4.5 ps, cooled it to 1400 K in 9 ps and then to 100 K, and relaxed it. r²SCAN at 500 eV (PAW, Γ point, dipole correction) then relaxed it for up to 12 steps, towards 0.12 eV/Å. Atoms tagged 0 stayed where the potentials put them, and those tagged 2 moved as one body. The undoped stacks' and crystalline oxides' values were calculated beforehand in the DFT code, with the same PAW files. A threshold shift is the vacuum step of a blank, which is the same stack with a layer of HfO₂, less this stack's.", "check_against_measurements": "This method missed its check: for six elements, differences between mean shifts were 0.32 V off, where 0.25 was allowed and predicting no change gives 0.44. That supports a large change's direction, and not its size. The other quantities are unchecked. Measured with Al alone, in other stacks: +40 mV for each 10¹⁴/cm² (Suarez-Segovia et al., IEEE Electron Device Letters), and +0.12 V for 0.56 nm of its oxide (Zheng et al., IEEE Transactions on Electron Devices, 2022). Measured with Y alone, in other stacks: −0.14 V for 0.1 nm of its oxide, and −0.22 V for 0.7 nm (Zheng et al., IEEE Transactions on Electron Devices, 2022).", "limits": "There is no silicon channel, gate metal or fixed charge, and the layer was put at the interface by hand. The potentials have no explicit long-range electrostatics. PET-MAD's energies favour large dipoles more than r²SCAN's do, so it probably exaggerates differences between layers. The slab's free faces can set its gap. The melt's height is fixed by an assumed volume for each oxide, which the added thickness mostly repeats.", "note": "This is one small glass. Its step scatters from glass to glass by 0.6 to 1.2 V, depending on the layer, so only the mean of many is a prediction. A state's shares are as the DFT code divides it among the atoms, and another division would give other shares.", "zero_of_the_shifts": "The blank only adds HfO₂ to HfO₂, which should shift nothing, yet its vacuum step lies 0.26 ± 0.05 V from that of the stack with no layer, for an unknown cause. So the zero of these shifts is unsure by about that much, and those from the blank were mostly more negative than the measured ones. This layer's mean shift is negative from the blank and positive from the stack with no layer, so the calculation doesn't show which way it moves a threshold.", "threshold_shift_of_all_cells_V": {"mean": -0.181, "standard_error": 0.07, "cells": 128, "mean_from_the_stack_with_no_layer": 0.084}, "r2SCAN": {"vacuum_step_hafnia_less_silica_eV": -1.99, "slab_gap_eV": 4.331, "highest_filled_state_shares": {"Si": 0.0, "O": 0.93, "Hf": 0.04, "Al": 0.02, "Y": 0.0}, "lowest_empty_state_shares": {"Si": 0.0, "O": 0.39, "Hf": 0.61, "Al": 0.0, "Y": 0.0}, "threshold_shift_V": -0.412, "largest_force_left_eV_per_angstrom": 0.114, "dopants": {"Al": {"effective_coordination_number": 3.98, "oxygen_bond_angstrom": 1.777, "share_of_its_oxygens_on_Si": 0.36, "share_of_its_oxygens_on_Hf": 0.57}, "Y": {"effective_coordination_number": 4.36, "oxygen_bond_angstrom": 2.195, "share_of_its_oxygens_on_Si": 0.72, "share_of_its_oxygens_on_Hf": 0.33}}, "Si_O_Si_bridges": 39, "oxygens_on_one_Si": 19, "O_O_bonds": 0}, "structure_from_the_learned_potentials": {"cell_angstrom": [10.5, 10.5, 29.0], "elements": "Si O O O O O Si Si Si O O Si O O O O Si O Si O O Si Si O O O Si O O Si O O Si Si O Si O Si O O Si Si Si O O O O O Si O O O O O O O O O Si O O O Si O Si O Si O O O Si O Hf Hf Hf O O O O O O O O O O O O Hf Hf Hf O O Hf Hf Hf O Hf Hf O Hf Hf O O O O O Hf O O O Hf Hf O Hf O O O Hf O Hf O O O O O O O O Hf O O O O O O Hf Hf Hf O Hf O O O O O O Al Y O O O O O Al O O O Y Al O Al O Y Y", "tags": "11100010111010010101100000010100011110001100100101010010101101101001010122221122211221111112112221212121112211112111221221111222221221212221112211111111111111111111", "positions_angstrom": [[7.214, 7.213, 13.412], [9.35, 5.007, 9.768], [6.797, 1.294, 10.245], [1.648, 9.165, 5.647], [3.771, 7.743, 5.269], [7.476, 1.032, 5.91], [1.404, 2.814, 12.552], [8.667, 5.42, 8.323], [5.555, 6.121, 18.75], [0.592, 2.584, 13.91], [3.935, 3.762, 15.189], [5.131, 8.196, 6.056], [1.673, 1.331, 11.915], [7.151, 5.95, 8.203], [3.136, 3.356, 7.212], [1.092, 7.431, 14.51], [9.757, 3.975, 6.3], [7.798, 5.761, 12.991], [4.71, 3.02, 7.184], [2.027, 9.828, 10.269], [1.575, 4.406, 9.351], [0.182, 9.459, 6.263], [2.316, 7.725, 5.965], [6.136, 0.165, 7.932], [9.752, 8.157, 5.925], [8.655, 4.036, 7.489], [6.038, 0.501, 6.372], [0.279, 9.524, 12.286], [9.465, 2.635, 5.495], [0.379, 4.854, 10.427], [4.958, 1.707, 6.246], [1.26, 6.576, 5.546], [10.224, 6.617, 6.11], [3.593, 9.45, 10.447], [5.487, 4.439, 13.328], [5.622, 1.141, 9.196], [9.315, 5.636, 16.241], [5.891, 5.716, 7.214], [1.317, 1.88, 8.514], [0.708, 3.971, 7.018], [7.166, 4.277, 13.412], [4.192, 3.334, 13.675], [0.189, 0.71, 8.672], [9.818, 6.382, 7.682], [3.852, 9.24, 12.037], [0.458, 9.828, 7.839], [9.933, 0.17, 5.547], [4.426, 0.194, 9.838], [9.016, 1.282, 6.263], [2.851, 3.558, 12.742], [6.062, 6.858, 6.04], [10.268, 0.553, 10.25], [9.345, 1.273, 7.884], [4.539, 5.926, 8.106], [3.743, 7.923, 9.873], [2.402, 7.455, 7.575], [5.309, 9.568, 14.183], [9.585, 5.311, 5.372], [0.991, 0.02, 11.293], [0.648, 6.216, 11.218], [4.741, 8.423, 7.627], [3.811, 7.392, 14.041], [4.707, 8.502, 13.177], [5.104, 2.772, 8.728], [2.594, 7.478, 15.124], [5.697, 9.625, 5.549], [1.774, 3.389, 8.083], [8.363, 8.306, 13.242], [5.662, 4.224, 6.614], [5.879, 7.563, 12.561], [3.788, 7.325, 8.382], [7.41, 4.052, 15.023], [4.347, 4.575, 23.291], [7.848, 9.828, 23.31], [6.097, 1.911, 22.195], [7.847, 0.796, 21.917], [0.81, 1.964, 18.338], [6.154, 9.844, 19.531], [6.099, 8.533, 23.679], [4.348, 3.322, 21.706], [7.851, 8.577, 21.724], [7.816, 3.266, 12.414], [2.485, 8.778, 16.049], [6.095, 5.723, 23.724], [6.094, 0.477, 23.731], [0.512, 10.034, 17.799], [6.088, 2.181, 20.114], [2.66, 1.004, 17.918], [2.558, 6.452, 18.141], [9.73, 5.948, 18.472], [4.052, 5.15, 18.73], [4.347, 0.795, 21.909], [0.44, 8.91, 16.138], [0.72, 3.397, 19.678], [4.347, 9.83, 23.306], [0.847, 0.796, 21.91], [0.847, 4.577, 23.297], [7.818, 3.461, 19.623], [4.35, 8.575, 21.723], [4.288, 8.95, 19.506], [7.846, 4.575, 23.295], [8.178, 7.274, 18.105], [2.597, 0.479, 23.727], [10.196, 0.006, 15.17], [9.498, 9.983, 19.782], [6.2, 4.734, 19.57], [2.599, 7.165, 22.204], [9.594, 3.283, 23.67], [8.504, 4.301, 17.956], [9.518, 2.14, 20.043], [4.519, 3.34, 19.605], [0.768, 8.87, 19.574], [9.6, 8.536, 23.68], [7.892, 8.736, 19.468], [9.596, 4.689, 20.053], [7.396, 0.612, 13.403], [7.848, 6.051, 21.911], [9.596, 1.914, 22.199], [4.427, 7.431, 18.185], [9.599, 7.166, 22.205], [2.599, 5.724, 23.724], [2.496, 7.466, 19.965], [2.475, 10.043, 19.584], [9.696, 7.417, 20.064], [2.649, 2.536, 19.997], [2.598, 3.284, 23.662], [0.843, 3.323, 21.713], [9.598, 0.479, 23.731], [2.597, 1.912, 22.193], [7.847, 3.324, 21.71], [6.317, 0.758, 15.878], [9.597, 5.724, 23.725], [0.849, 6.048, 21.91], [4.279, 10.167, 17.854], [0.848, 8.574, 21.723], [6.089, 0.714, 17.85], [0.847, 9.83, 23.306], [6.098, 7.166, 22.203], [6.096, 3.281, 23.664], [9.473, 0.971, 18.279], [7.673, 1.975, 18.215], [6.073, 7.249, 19.949], [4.349, 6.048, 21.906], [2.597, 8.536, 23.677], [9.631, 2.378, 16.299], [4.753, 1.868, 13.427], [0.474, 1.645, 15.361], [8.29, 1.424, 11.65], [1.192, 4.974, 18.493], [0.401, 3.593, 11.505], [6.8, 7.084, 15.008], [9.115, 8.167, 15.881], [2.012, 1.248, 16.124], [5.792, 0.754, 14.167], [4.428, 2.17, 17.981], [0.735, 7.489, 17.898], [7.96, 10.022, 17.663], [5.046, 5.515, 15.479], [8.738, 3.921, 16.229], [6.25, 5.926, 17.257], [7.976, 6.824, 16.373], [2.95, 6.23, 16.125], [10.361, 7.495, 12.705], [8.055, 9.904, 15.104]]}, "structure_after_r2SCAN": {"cell_angstrom": [10.5, 10.5, 29.0], "elements": "Si O O O O O Si Si Si O O Si O O O O Si O Si O O Si Si O O O Si O O Si O O Si Si O Si O Si O O Si Si Si O O O O O Si O O O O O O O O O Si O O O Si O Si O Si O O O Si O Hf Hf Hf O O O O O O O O O O O O Hf Hf Hf O O Hf Hf Hf O Hf Hf O Hf Hf O O O O O Hf O O O Hf Hf O Hf O O O Hf O Hf O O O O O O O O Hf O O O O O O Hf Hf Hf O Hf O O O O O O Al Y O O O O O Al O O O Y Al O Al O Y Y", "tags": "11100010111010010101100000010100011110001100100101010010101101101001010122221122211221111112112221212121112211112111221221111222221221212221112211111111111111111111", "positions_angstrom": [[7.172, 7.407, 13.308], [9.339, 5.013, 9.763], [6.851, 1.356, 10.194], [1.648, 9.165, 5.647], [3.771, 7.743, 5.269], [7.476, 1.032, 5.91], [1.384, 2.874, 12.503], [8.667, 5.42, 8.323], [5.359, 6.391, 18.666], [0.615, 2.829, 13.902], [3.985, 3.808, 14.985], [5.131, 8.196, 6.056], [1.614, 1.327, 12.019], [7.151, 5.95, 8.203], [3.136, 3.356, 7.212], [1.099, 7.653, 14.474], [9.757, 3.975, 6.3], [7.766, 5.959, 12.868], [4.71, 3.02, 7.184], [2.048, 9.963, 10.183], [1.567, 4.417, 9.346], [0.182, 9.459, 6.263], [2.316, 7.725, 5.965], [6.136, 0.165, 7.932], [9.752, 8.157, 5.925], [8.655, 4.036, 7.489], [6.038, 0.501, 6.372], [0.383, 9.441, 12.216], [9.465, 2.635, 5.495], [0.359, 4.837, 10.416], [4.958, 1.707, 6.246], [1.26, 6.576, 5.546], [10.224, 6.617, 6.11], [3.581, 9.493, 10.419], [5.453, 4.61, 13.102], [5.648, 1.161, 9.188], [9.226, 5.844, 16.107], [5.891, 5.716, 7.214], [1.317, 1.88, 8.514], [0.708, 3.971, 7.018], [7.119, 4.475, 13.262], [4.196, 3.465, 13.443], [0.189, 0.71, 8.672], [9.818, 6.382, 7.682], [3.728, 9.304, 12.027], [0.458, 9.828, 7.839], [9.933, 0.17, 5.547], [4.484, 0.206, 9.863], [9.016, 1.282, 6.263], [2.818, 3.659, 12.561], [6.062, 6.858, 6.04], [10.274, 0.574, 10.256], [9.345, 1.273, 7.884], [4.539, 5.926, 8.106], [3.722, 7.96, 9.864], [2.402, 7.455, 7.575], [5.315, 9.761, 14.076], [9.585, 5.311, 5.372], [1.008, 0.038, 11.278], [0.629, 6.153, 11.282], [4.741, 8.423, 7.627], [3.814, 7.586, 14.11], [4.66, 8.653, 13.154], [5.104, 2.772, 8.728], [2.561, 7.521, 15.148], [5.697, 9.625, 5.549], [1.774, 3.389, 8.083], [8.328, 8.487, 13.147], [5.662, 4.224, 6.614], [5.809, 7.718, 12.491], [3.788, 7.325, 8.382], [7.292, 4.281, 14.897], [4.168, 4.874, 23.184], [7.668, 10.127, 23.203], [5.918, 2.21, 22.088], [7.668, 1.095, 21.81], [0.626, 2.257, 18.21], [5.99, 10.106, 19.399], [5.919, 8.832, 23.572], [4.169, 3.621, 21.6], [7.671, 8.876, 21.617], [7.839, 3.46, 12.323], [2.421, 8.625, 16.329], [5.916, 6.021, 23.617], [5.914, 0.776, 23.624], [0.308, 10.275, 17.705], [5.915, 2.478, 20.027], [2.522, 1.316, 17.898], [2.4, 6.788, 17.97], [9.582, 6.204, 18.394], [3.837, 5.49, 18.771], [4.168, 1.094, 21.802], [0.402, 9.145, 16.049], [0.549, 3.684, 19.56], [4.167, 10.128, 23.199], [0.667, 1.095, 21.803], [0.668, 4.876, 23.19], [7.642, 3.727, 19.515], [4.17, 8.874, 21.616], [4.11, 9.235, 19.404], [7.666, 4.874, 23.188], [8.009, 7.509, 17.951], [2.418, 0.778, 23.62], [10.158, 0.21, 15.017], [9.299, 10.249, 19.684], [6.038, 5.001, 19.464], [2.419, 7.464, 22.097], [9.414, 3.582, 23.563], [8.41, 4.503, 17.839], [9.35, 2.417, 19.939], [4.352, 3.639, 19.506], [0.579, 9.138, 19.476], [9.421, 8.834, 23.573], [7.71, 8.981, 19.327], [9.416, 4.968, 19.974], [7.407, 0.821, 13.313], [7.668, 6.35, 21.804], [9.417, 2.213, 22.092], [4.286, 7.72, 18.1], [9.419, 7.465, 22.098], [2.42, 6.023, 23.618], [2.321, 7.782, 19.845], [2.287, 10.342, 19.48], [9.494, 7.69, 19.962], [2.474, 2.796, 19.873], [2.419, 3.582, 23.555], [0.663, 3.622, 21.606], [9.419, 0.777, 23.624], [2.418, 2.211, 22.086], [7.667, 3.622, 21.603], [6.204, 1.025, 15.733], [9.418, 6.022, 23.618], [0.669, 6.347, 21.804], [4.106, 10.462, 17.762], [0.668, 8.873, 21.616], [5.932, 0.962, 17.694], [0.668, 10.129, 23.199], [5.918, 7.465, 22.096], [5.916, 3.58, 23.557], [9.299, 1.232, 18.188], [7.49, 2.215, 18.127], [5.926, 7.514, 19.852], [4.169, 6.347, 21.799], [2.418, 8.835, 23.57], [9.473, 2.554, 16.167], [4.776, 2.016, 13.13], [0.385, 1.842, 15.299], [8.34, 1.618, 11.569], [1.037, 5.275, 18.417], [0.332, 3.511, 11.409], [6.765, 7.257, 14.903], [9.099, 8.413, 15.773], [1.889, 1.336, 16.074], [5.767, 0.954, 14.0], [4.286, 2.474, 17.879], [0.517, 7.742, 17.839], [7.792, 10.263, 17.527], [5.028, 5.591, 15.355], [8.626, 4.135, 16.111], [6.014, 6.12, 17.18], [7.963, 7.086, 16.216], [2.888, 6.184, 16.019], [10.302, 7.492, 12.694], [8.009, 10.161, 15.029]]}, "run_times": ["melt and quench of 2 cells with the learned potential PET-MAD, 64 runs (164 atoms): 1,967 to 5,320 s each on 4 vCPUs (AMD EPYC, Intel Xeon).", "r²SCAN relaxation, 128 runs (164 atoms): 101 to 835 s each on 16 vCPUs (AMD EPYC, Intel Xeon).", "HSE06 single point, 4 runs (164 atoms): 487 to 615 s each on 16 vCPUs (AMD EPYC)."]}